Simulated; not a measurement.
{"formula": "Li3NbO4", "space_group": "I-43m", "property": "point defect", "of": {"defect": "interstitial H"}, "method": {"name": "r²SCAN supercell at one k-point, searched from several starting structures in PBEsol, corrected for its size, and set against HSE06's band edges, with the energies of the states that are stable or nearly so from a larger supercell of 256 atoms", "program": "VASP 6.6.1, with our DFT code for the band edges and the permittivity, and pydefect 0.10.1 for the correction", "known_error": "Hydrogen's levels were 0.07 eV from measured ones on average in eight semiconductors, though in wide gaps it came out deep where a shallow state is also seen; formation energies were 0.5 eV off for Schottky and Frenkel pairs, nearly all in halides, and a like calculation of neutral oxygen vacancies was 0.8 eV off; those tests had no larger supercell."}, "notes": ["Only its likeliest places were calculated, so a lower one may have been missed. Only the nearest neighbours are listed, so longer bonds may be left out. In such a compound of Nb, HSE06's gap may be too wide as well as too narrow, and the levels' depths err with it. The edges' error also passes into the formation energies of charged states, and of those with a shallow or localised carrier.", "The remaining notes are on the crystal's structure and ground state.", "In a wide-gap oxide of Ti, V, Nb, Ta, Mo or W, the gap in r²SCAN is typically 0 to 15% below the measured edge of absorption, by our tests."], "caution": "Some of these results are doubtful; see the notes after them.", "structure": {"cell": {"a": 8.397}, "sites": [["Li", "24g", 0.1211, 0.1211, 0.3937], ["Nb", "8c", 0.3594, 0.3594, 0.3594], ["O", "8c", 0.1134, 0.1134, 0.1134], ["O", "24g", 0.123, 0.123, 0.6372]], "relaxed_in": "r²SCAN", "starting_structure": "a measured one from the Crystallography Open Database"}, "values": {"host_band_gap_eV": 5.51, "stable_charges": [1, -1], "further_charges_may_be_stable": true, "transition_levels": [{"charges": "+1/-1", "above_valence_band_eV": 4.61, "below_conduction_band_eV": 0.9}], "formation_energy_with_fermi_level_at_valence_band_top_eV": {"+1": -2.12, "-1": 7.11}, "formation_energy_with_fermi_level_in_mid_gap_eV": 0.64, "growth_for_these_energies": {"favours_the_defect": "most", "chemical_potentials_from_elements_at_0_K_eV": {"H": -0.71}, "in_equilibrium_with": ["H₂ gas at 1000 K and 1 bar"]}}, "ground_state": {"method": "r²SCAN", "program": "our DFT code", "energy_above_hull_meV_per_atom": 0, "magnetic_order": "none"}, "notes_on_the_results": {"notes": ["Charges from +1 to −1 were calculated, in a supercell of 128 atoms whose images lie 11.9 Å apart. There, at one mean-value k-point, away from Γ, VASP relaxed 23 defect structures with PBEsol, and then, with r²SCAN, the best at each charge that the defect held. A relaxation stops, often at its first step in the second functional, once it is predicted to gain under 4 meV more in the first or 8 meV in the second, and that gain is counted. One that runs out of steps may have up to 50 meV left. The size correction (after Kumagai and Oba) uses a static permittivity of 17.3.", "Aligned by the mean electrostatic potential, HSE06's valence-band top lies 0.73 eV below r²SCAN's, and its conduction-band bottom 0.32 eV above r²SCAN's, whose gap is 4.47 eV with the supercell's settings. Unless it is said below, a deep level stays put while those edges move, so its depth changes by that edge's shift.", "With r²SCAN, VASP also relaxed the states that are stable or nearly so in a larger supercell, of 256 atoms whose images lie 14.5 Å apart, and corrected them likewise. That changed their energies by −0.02 eV at +1, −0.01 eV at 0, +0.02 eV at 0 with the electron trapped and −0.02 eV at −1. The results include those changes, while the structures, the relaxation that follows a capture and any other state's energy are the first cell's. Counting from the valence-band top, the first cell alone gave (+1/0) at 4.59 eV; (0/−1) at 4.64 eV.", "The level (+1/−1) takes more than one electron at once, but there the charge 0 lies 0.02 eV higher with its electron self-trapped (and its self-interaction taken out), so near that a negative U isn't shown.", "At a charge of +1, it has 1 O at 0.96 Å. At a charge of −1, it has 2 Nb at 1.79 Å, 2 Li at 1.92 Å and 4 O at 1.97 to 2.05 Å.", "The following capture's numbers are only for information, and aren't settled, since one of its two states is never stable. At a charge of 0 the defect can capture a hole from the valence-band top, which frees 4.63 eV. The atoms then move, by 2.2 amu^½ Å in mass-weighted distance, and give 1.12 eV to phonons, so the emission peaks at 3.51 eV. Of that relaxation, 0.38 eV is the correction for the cell's size, mostly for the ions' polarisation beyond it. The motion and its forces are only those within the cell. By the forces that set off that motion, the phonons' mean energy is 71 meV, and so the Huang–Rhys factor is 16. That makes the band 0.67 eV wide at half its height in the cold, and 0.71 eV at 300 K. The two states' parabolas cross 2.7 eV up, which is the classical barrier to capture without light. Any error in HSE06's gap passes into these energies. This capture is at the level (+1/0), 4.63 eV above the valence-band top and 0.88 eV below the conduction-band bottom. That isn't among the levels above, since the state at a charge of 0 misses being stable by 0.02 eV where it comes nearest. In that state the electron traps itself. It is shared by two Nb, which close from 3.34 to 3.11 Å and hold 45% and 26% of its orbital.", "With the Fermi level at the valence-band top, the formation energy is 2.52 eV at a charge of 0. By these runs that charge is never stable.", "H₂ is taken as no richer than at 1000 K and 1 bar, and all else is at 0 K. Steam and hydrogen's other gaseous compounds are counted only as solids at 0 K, so in a crystal that hydrogen reduces easily the true formation energy is higher. With the Fermi level less than 2.12 eV above the valence-band top its energy is below zero, so it would form until it had pushed the Fermi level back."]}, "run_times": {"this_property": ["Our DFT code, r²SCAN single point (32 atoms, 32 k-points): 11 s on 4 vCPUs (AMD EPYC).", "Our DFT code, HSE06 single point with band energies (32 atoms, 3×3×3 k-mesh, bands at 3 k-points): 59 s on 16 vCPUs (AMD EPYC).", "Our DFT code, r²SCAN single point with band energies (32 atoms, 4×4×4 k-mesh, bands at 4 k-points): 7 s on 4 vCPUs (AMD EPYC).", "Our DFT code, r²SCAN DFPT Γ-point phonons, permittivity and Born charges with their ground state (32 atoms, 32 k-points, further k-points of its own for the field's response): 29 s on 16 vCPUs (AMD EPYC).", "pydefect, finite-size charge corrections, 31 runs: 2 to 4 s each on 4 vCPUs (AMD EPYC), summing to 77 s.", "Its runs, timed or not, include those on the perfect crystal, and any on an element, but not those behind its hull of competing phases."]}}